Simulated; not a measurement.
{"formula": "Sr3ScHf2O9", "space_group": "P-3m1", "property": "relaxed structure and formation energy", "method": {"name": "r²SCAN", "program": "dft", "known_error": "On oxides and halides in our tests, it missed measured formation enthalpies by 0.07 eV per atom and volumes by 1% on average. Its competing phases and elements may have used any of our builds. Put on one zero, their energies agreed within 0.13 meV per atom in nine of ten, but about one magnetic run in fifty ended in another state."}, "notes": ["A learned potential took the relaxation's first steps, and DFT finished it. No distortion of lower symmetry was looked for, except any that an order of spins or orbitals brings, so the crystal may be unstable against one.", "The values with spin–orbit coupling rest on a further run, with no atom moved and the spins started along c. All the others leave it out.", "The hull is built from a list of measured and predicted phases of these elements, in the same method. Most of those were relaxed by a learned potential and then loosely by DFT, which in a few left the potential's cell as it was.", "In our tests the cohesive energies of 22 transition metals missed by 0.4 eV per atom on average, and a compound carries its elements' errors in proportion.", "The states at the Fermi level are averaged over about 0.1 eV.", "A label such as Sr1 counts that element's sites, in the structure's order.", "The formation energy is relative to fcc Sr (ferromagnetic in r²SCAN, unlike the real metal; the moments lower that metal by about 8 meV per Sr atom), hcp Sc (ferromagnetic in r²SCAN, unlike the real metal; the moments lower that metal by about 40 meV per Sc atom), hcp Hf and O₂ molecules.", "Our list of phases has no other structure of this formula, so none was compared.", "r²SCAN can give a metal moments that are too large, or that the real one lacks, and can choose the wrong order."], "caution": "Some of these results are doubtful; see the notes after them.", "values": {"formation_energy_eV_per_atom": -3.411, "energy_above_hull_meV_per_atom": 84, "cohesive_energy_eV_per_atom": 6.59, "band_gap_eV": 0.0, "states_at_fermi_level_per_eV_per_atom": 0.32, "unenhanced_sommerfeld_coefficient_mJ_per_K2_per_mol_of_atoms": 0.76, "density_g_per_cm3": 6.42, "volume_Å3_per_atom": 13.95, "magnetic_order": "ferromagnetic", "kind_of_order_is_decided_in_this_method": false, "net_moment_μB_per_formula_unit": 1.0, "formation_energy_with_spin_orbit_eV_per_atom": -3.41, "band_gap_with_spin_orbit_eV": 0.0, "states_at_fermi_level_with_spin_orbit_per_eV_per_atom": 0.34, "dimensions_of_bonding": 3, "is_polar": false, "nearest_neighbours_Å": {"Hf–O": 2.04, "Sc–O": 2.07, "Sr–O": 2.87}, "neighbours": {"Sr1": "12 O at 2.91 Å [SrO₁₂ cuboctahedron]", "Sr2": "12 O (3 at 2.87, 6 at 2.91 and 3 at 2.96 Å) [SrO₁₂ cuboctahedron]", "Sc": "6 O at 2.07 Å [ScO₆ octahedron]", "Hf": "6 O (3 at 2.04 and 3 at 2.06 Å) [HfO₆ octahedron]", "O1": "2 Hf at 2.06 Å (180° apart) and 4 Sr (2 at 2.91 and 2 at 2.96 Å)", "O2": "1 Hf at 2.04 Å, 1 Sc at 2.07 Å (Hf–O–Sc 180°) and 4 Sr (1 at 2.87 and 3 at 2.91 Å)"}, "shortest_distances_of_other_pairs_Å": {"Sr–Hf": 3.5, "Sr–Sc": 3.55}, "lowest_mixture_of_other_formulas": [{"formula": "SrHfO3", "space_group": "Pnma", "share_of_atoms": 0.667, "formation_energy_eV_per_atom": -3.652, "structure_is_from": "the Materials Project"}, {"formula": "SrSc2O4", "space_group": "Pnma", "share_of_atoms": 0.233, "formation_energy_eV_per_atom": -3.647, "structure_is_from": "the Materials Project"}, {"formula": "SrO2", "space_group": "C2/c", "share_of_atoms": 0.1, "formation_energy_eV_per_atom": -2.097, "structure_is_from": "OQMD"}], "energy_above_that_mixture_meV_per_atom": 84}, "structure": {"cell": {"a": 5.819, "c": 7.136}, "sites": [["Sr", "1a", 0, 0, 0], ["Sr", "2d", "1/3", "2/3", 0.3409], ["Sc", "1b", 0, 0, 0.5], ["Hf", "2d", "1/3", "2/3", 0.8317], ["O", "3e", 0.5, 0, 0], ["O", "6i", 0.1674, 0.8326, 0.6671]], "relaxed_in": "r²SCAN", "before_relaxation": {"source": "a calculated one from the Alexandria database", "space_group": "P-3m1", "cell": {"a": 5.858, "c": 7.183}, "sites": [["Sr", "1a", 0, 0, 0], ["Sr", "2d", "1/3", "2/3", 0.3419], ["Sc", "1b", 0, 0, 0.5], ["Hf", "2d", "1/3", "2/3", 0.8318], ["O", "3e", 0.5, 0, 0], ["O", "6i", 0.1678, 0.8322, 0.6677]]}}, "notes_on_the_results": {"notes": ["Through its 12 O, Sr1 shares faces with 6 Sr, 2 Sc and 6 Hf, and corners with 12 Sr. Through its 12 O, Sr2 shares faces with 6 Sr, 3 Sc and 5 Hf, and corners with 12 Sr. Through its 6 O, Sc shares faces with 8 Sr, and corners with 6 Hf. Through its 6 O, Hf shares faces with 8 Sr, and corners with 3 Sc and 3 Hf (Hf–O–Hf 180°).", "The SrO₂ in the mixture lies 9 meV per atom below a measured form, which is in space group I4/mmm (COD 1010114).", "The magnetic order is undecided, since the lowest states are too close to rank with confidence.", "Its Fermi level lies about 0.3 eV below a gap of about 4.4 eV, with 1 hole between them for every 15 atoms. The crystal's carriers and moments are those of holes in its anions' p bands. A functional without exact exchange spreads such holes too far, and so can a hybrid on the same symmetric structure. A real crystal would probably trap them, on single anions or in bonds between two, and not be a magnetic metal."]}, "run_times": {"relaxation_and_ground_state": ["The learned potential PET-MAD, first guess at the structure, which DFT may not use (15 atoms): 15 s on 4 vCPUs (AMD EPYC).", "r²SCAN single point, 4 runs (15 atoms): from 10 s (144 k-points, light settings) to 29 s (144 k-points, spin-polarised, light settings) on 4 vCPUs (AMD EPYC), summing to 71 s.", "r²SCAN single point, 6 runs: from 8 s (15 atoms, 525 k-points) to 41 s (30 atoms, 72 k-points, spin-polarised, light settings) on 16 vCPUs (AMD EPYC), summing to 1.9 min.", "r²SCAN relaxation, 2 runs (15 atoms, 243 k-points): 10 s (spin-polarised, 5 steps) and 12 s (4 steps) on 16 vCPUs (AMD EPYC).", "r²SCAN single point with band energies, 2 runs (15 atoms, 525 k-points, spin-polarised): 17 s (bands at 18 k-points) and 32 s (bands at 117 k-points) on 16 vCPUs (AMD EPYC).", "r²SCAN single point with density of states (15 atoms, 100 k-points, 800-point k-mesh for the density of states, spin-polarised): 16 s on 16 vCPUs (AMD EPYC).", "r²SCAN+SOC single point with density of states (15 atoms, 100 k-points, 800-point k-mesh for the density of states): 42 s on 16 vCPUs (AMD EPYC).", "Together these used 71 vCPU-minutes."]}}